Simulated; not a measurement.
{"material": "amorphous Nb₀.₈Si₀.₂O₂.₄ on 4H-SiC", "family": "amorphous insulators on GaN and silicon carbide", "design": {"channel": "4H-SiC", "host": "Nb", "guest": "Si", "share": 0.2, "nitrogen": 0}, "what": "one periodic stack of amorphous Nb₀.₈Si₀.₂O₂.₄ and 4H-SiC(0001), with two interfaces", "formula": "Nb24C120H24O84Si126", "method": "Quenched from the melt with the learned potential PET-MAD, and partly relaxed in r²SCAN with the channel's inner planes held. The barriers use this stack's line-up, HSE06 edges for the channel, and dielectric-dependent PBE0 edges for the vibrating glass. The channel is two mirrored halves, whose backs are capped with hydrogen and face each other across a gap.", "check_against_measurements": {"summary": "Barriers for holes were compared with 18 photoemission values from three groups, mostly of simple oxides on GaN. A change of insulator within one group's values was 0.63 eV off, against 1.03 eV for predicting no change, but among the metal oxides alone it was hardly better than predicting no change. Barriers for electrons failed the same check (1.6 eV off, no better than no change), and oxynitrides, the interface's own dipole and the other properties are unchecked.", "properties": {"barrier for holes": {"bar": "missed, with an error in a change of 0.63 eV, where 0.5 was allowed and predicting no change gives 1.03", "least_change_taken_as_resolved": "0.65 eV"}}, "failed": {"barrier for electrons": "an error in a change of 1.63 eV, against a bar of 0.50 and 1.60 for predicting no change"}}, "known_limit": "Against 12 measured cases on GaN and SiC, ten of this method's conduction edges were within about 0.8 eV, as often high as low. MgO's was about 3 eV too low, and that of an oxide of Al and Ti 1.5 eV too high. So a change in the barrier for electrons between insulators was no better than predicting none.", "caveats": ["By our own rule, a cell is partly crystallised if its cations' strongest Bragg peak is over half a perfect crystal's. Glassy ones have 0.15 to 0.4 of it, and some lie between.", "The hybrid's gaps of these glasses can miss those of real films by about 2 eV either way. Silica's is 9.9 eV against a measured 8.9 (Afanas'ev and Stesmans, 2000), and MgO's barriers on GaN are 2.3 eV for holes and 0.1 for electrons, against a measured 1.2 and 2.8 (Supardan and colleagues, 2019)."], "quench_ps": 13.8, "partly_crystallised": false, "strongest_bragg_peak_of_the_cations": 0.221, "barriers_ev": {"electrons": -0.847, "holes": 3.404}, "r2scan_gap_at_one_k_point_ev": 0.956, "largest_force_left_ev_angstrom": 0.483, "structure_from_learned_potential": {"lattice_angstrom": [[9.228, 5.328, 0.0], [-9.228, 5.328, 0.0], [0.0, 0.0, 50.136]], "sites_fractional": [["Si", 1.0, 0.5016, 0.5472], ["Si", 0.1637, 0.8356, 0.5473], ["Si", 0.0009, 0.0028, 0.5467], ["Si", 0.1644, 0.3383, 0.5478], ["Si", 0.337, 0.6752, 0.5483], ["Si", 0.3315, 0.1725, 0.5456], ["Si", 0.5023, 0.505, 0.5465], ["Si", 0.6678, 0.8364, 0.5467], ["Si", 0.5009, 0.0011, 0.5469], ["Si", 0.6689, 0.3356, 0.5446], ["Si", 0.8299, 0.6708, 0.5485], ["Si", 0.8356, 0.1686, 0.5452], ["C", 0.1677, 0.6702, 0.5351], ["C", 0.3328, 0.0028, 0.535], ["C", 0.1649, 0.1708, 0.5341], ["C", 0.3339, 0.5048, 0.5354], ["C", 0.5018, 0.8367, 0.5338], ["C", 0.501, 0.3369, 0.5333], ["C", 0.667, 0.6701, 0.534], ["C", 0.8344, 0.0011, 0.5336], ["C", 0.6669, 0.1674, 0.5338], ["C", 0.8347, 0.5056, 0.5347], ["C", 0.9981, 0.8345, 0.5345], ["C", 0.9998, 0.3367, 0.5334], ["Si", 0.167, 0.6672, 0.4971], ["Si", 0.333, 0.0001, 0.4968], ["Si", 0.1659, 0.1675, 0.4966], ["Si", 0.3333, 0.5011, 0.4972], ["Si", 0.5002, 0.8336, 0.4965], ["Si", 0.5, 0.3341, 0.4961], ["Si", 0.6669, 0.6673, 0.4966], ["Si", 0.8335, 0.9998, 0.4963], ["Si", 0.6665, 0.1663, 0.4962], ["Si", 0.834, 0.5017, 0.4968], ["Si", 0.9992, 0.8331, 0.4968], ["Si", 0.0002, 0.334, 0.4963], ["C", 0.1667, 0.5, 0.4839], ["C", 0.3333, 0.8333, 0.4839], ["C", 0.1667, 1.0, 0.4839], ["C", 0.3333, 0.3333, 0.4839], ["C", 0.5, 0.6667, 0.4839], ["C", 0.5, 0.1667, 0.4839], ["C", 0.6667, 0.5, 0.4839], ["C", 0.8333, 0.8333, 0.4839], ["C", 0.6667, 1.0, 0.4839], ["C", 0.8333, 0.3333, 0.4839], ["C", 0.0, 0.6667, 0.4839], ["C", 0.0, 0.1667, 0.4839], ["Si", 0.1667, 0.5, 0.4462], ["Si", 0.3333, 0.8333, 0.4462], ["Si", 0.1667, 1.0, 0.4462], ["Si", 0.3333, 0.3333, 0.4462], ["Si", 0.5, 0.6667, 0.4462], ["Si", 0.5, 0.1667, 0.4462], ["Si", 0.6667, 0.5, 0.4462], ["Si", 0.8333, 0.8333, 0.4462], ["Si", 0.6667, 1.0, 0.4462], ["Si", 0.8333, 0.3333, 0.4462], ["Si", 0.0, 0.6667, 0.4462], ["Si", 0.0, 0.1667, 0.4462], ["C", 0.1667, 0.6667, 0.4336], ["C", 0.3333, 0.0, 0.4336], ["C", 0.1667, 0.1667, 0.4336], ["C", 0.3333, 0.5, 0.4336], ["C", 0.5, 0.8333, 0.4336], ["C", 0.5, 0.3333, 0.4336], ["C", 0.6667, 0.6667, 0.4336], ["C", 0.8333, 0.0, 0.4336], ["C", 0.6667, 0.1667, 0.4336], ["C", 0.8333, 0.5, 0.4336], ["C", 0.0, 0.8333, 0.4336], ["C", 0.0, 0.3333, 0.4336], ["Si", 0.1667, 0.6667, 0.3959], ["Si", 0.3333, 0.0, 0.3959], ["Si", 0.1667, 0.1667, 0.3959], ["Si", 0.3333, 0.5, 0.3959], ["Si", 0.5, 0.8333, 0.3959], ["Si", 0.5, 0.3333, 0.3959], ["Si", 0.6667, 0.6667, 0.3959], ["Si", 0.8333, 0.0, 0.3959], ["Si", 0.6667, 0.1667, 0.3959], ["Si", 0.8333, 0.5, 0.3959], ["Si", 0.0, 0.8333, 0.3959], ["Si", 0.0, 0.3333, 0.3959], ["C", 1.0, 0.5, 0.3835], ["C", 0.1667, 0.8333, 0.3835], ["C", 0.0, 0.0, 0.3835], ["C", 0.1667, 0.3333, 0.3835], ["C", 0.3333, 0.6667, 0.3835], ["C", 0.3333, 0.1667, 0.3835], ["C", 0.5, 0.5, 0.3835], ["C", 0.6667, 0.8333, 0.3835], ["C", 0.5, 1.0, 0.3835], ["C", 0.6667, 0.3333, 0.3835], ["C", 0.8333, 0.6667, 0.3835], ["C", 0.8333, 0.1667, 0.3835], ["Si", 1.0, 0.5, 0.3457], ["Si", 0.1667, 0.8333, 0.3457], ["Si", 0.0, 0.0, 0.3457], ["Si", 0.1667, 0.3333, 0.3457], ["Si", 0.3333, 0.6667, 0.3457], ["Si", 0.3333, 0.1667, 0.3457], ["Si", 0.5, 0.5, 0.3457], ["Si", 0.6667, 0.8333, 0.3457], ["Si", 0.5, 1.0, 0.3457], ["Si", 0.6667, 0.3333, 0.3457], ["Si", 0.8333, 0.6667, 0.3457], ["Si", 0.8333, 0.1667, 0.3457], ["C", 0.1667, 0.6667, 0.3331], ["C", 0.3333, 0.0, 0.3331], ["C", 0.1667, 0.1667, 0.3331], ["C", 0.3333, 0.5, 0.3331], ["C", 0.5, 0.8333, 0.3331], ["C", 0.5, 0.3333, 0.3331], ["C", 0.6667, 0.6667, 0.3331], ["C", 0.8333, 0.0, 0.3331], ["C", 0.6667, 0.1667, 0.3331], ["C", 0.8333, 0.5, 0.3331], ["C", 0.0, 0.8333, 0.3331], ["C", 0.0, 0.3333, 0.3331], ["H", 0.1667, 0.6667, 0.3118], ["H", 0.3333, 0.0, 0.3118], ["H", 0.1667, 0.1667, 0.3118], ["H", 0.3333, 0.5, 0.3118], ["H", 0.5, 0.8333, 0.3118], ["H", 0.5, 0.3333, 0.3118], ["H", 0.6667, 0.6667, 0.3118], ["H", 0.8333, 0.0, 0.3118], ["H", 0.6667, 0.1667, 0.3118], ["H", 0.8333, 0.5, 0.3118], ["H", 0.0, 0.8333, 0.3118], ["H", 0.0, 0.3333, 0.3118], ["Si", 0.0, 0.5039, 0.0007], ["Si", 0.1718, 0.8352, 0.9995], ["Si", 0.0011, 0.0022, 0.0007], ["Si", 0.1679, 0.3366, 0.0], ["Si", 0.3337, 0.6689, 0.0015], ["Si", 0.3275, 0.1627, 0.9982], ["Si", 0.4988, 0.505, 0.9985], ["Si", 0.662, 0.8325, 0.9989], ["Si", 0.5006, 0.0027, 0.0017], ["Si", 0.6699, 0.3357, 0.9989], ["Si", 0.8332, 0.6698, 0.9988], ["Si", 0.8328, 0.168, 0.0001], ["C", 0.1661, 0.6678, 0.0129], ["C", 0.3332, 0.0023, 0.013], ["C", 0.1672, 0.1694, 0.0127], ["C", 0.3335, 0.5011, 0.013], ["C", 0.5004, 0.8357, 0.0135], ["C", 0.4986, 0.3338, 0.0097], ["C", 0.6667, 0.6684, 0.012], ["C", 0.8313, 1.0, 0.0116], ["C", 0.6683, 0.1698, 0.0128], ["C", 0.8328, 0.5034, 0.0124], ["C", 0.0022, 0.8342, 0.0118], ["C", 0.9998, 0.3352, 0.0124], ["Si", 0.1664, 0.667, 0.0503], ["Si", 0.3329, 0.0005, 0.0502], ["Si", 0.1673, 0.1673, 0.0501], ["Si", 0.3336, 0.4999, 0.0503], ["Si", 0.5004, 0.8337, 0.0505], ["Si", 0.4996, 0.3333, 0.049], ["Si", 0.6666, 0.6668, 0.0497], ["Si", 0.8324, 0.9997, 0.0498], ["Si", 0.6672, 0.1675, 0.0503], ["Si", 0.8329, 0.5008, 0.05], ["Si", 0.0003, 0.8331, 0.0498], ["Si", 0.0001, 0.3336, 0.0501], ["C", 0.1667, 0.5, 0.0627], ["C", 0.3333, 0.8333, 0.0627], ["C", 0.1667, 1.0, 0.0627], ["C", 0.3333, 0.3333, 0.0627], ["C", 0.5, 0.6667, 0.0627], ["C", 0.5, 0.1667, 0.0627], ["C", 0.6667, 0.5, 0.0627], ["C", 0.8333, 0.8333, 0.0627], ["C", 0.6667, 1.0, 0.0627], ["C", 0.8333, 0.3333, 0.0627], ["C", 0.0, 0.6667, 0.0627], ["C", 0.0, 0.1667, 0.0627], ["Si", 0.1667, 0.5, 0.1004], ["Si", 0.3333, 0.8333, 0.1004], ["Si", 0.1667, 1.0, 0.1004], ["Si", 0.3333, 0.3333, 0.1004], ["Si", 0.5, 0.6667, 0.1004], ["Si", 0.5, 0.1667, 0.1004], ["Si", 0.6667, 0.5, 0.1004], ["Si", 0.8333, 0.8333, 0.1004], ["Si", 0.6667, 1.0, 0.1004], ["Si", 0.8333, 0.3333, 0.1004], ["Si", 0.0, 0.6667, 0.1004], ["Si", 0.0, 0.1667, 0.1004], ["C", 0.1667, 0.6667, 0.113], ["C", 0.3333, 0.0, 0.113], ["C", 0.1667, 0.1667, 0.113], ["C", 0.3333, 0.5, 0.113], ["C", 0.5, 0.8333, 0.113], ["C", 0.5, 0.3333, 0.113], ["C", 0.6667, 0.6667, 0.113], ["C", 0.8333, 0.0, 0.113], ["C", 0.6667, 0.1667, 0.113], ["C", 0.8333, 0.5, 0.113], ["C", 0.0, 0.8333, 0.113], ["C", 0.0, 0.3333, 0.113], ["Si", 0.1667, 0.6667, 0.1507], ["Si", 0.3333, 0.0, 0.1507], ["Si", 0.1667, 0.1667, 0.1507], ["Si", 0.3333, 0.5, 0.1507], ["Si", 0.5, 0.8333, 0.1507], ["Si", 0.5, 0.3333, 0.1507], ["Si", 0.6667, 0.6667, 0.1507], ["Si", 0.8333, 0.0, 0.1507], ["Si", 0.6667, 0.1667, 0.1507], ["Si", 0.8333, 0.5, 0.1507], ["Si", 0.0, 0.8333, 0.1507], ["Si", 0.0, 0.3333, 0.1507], ["C", 1.0, 0.5, 0.1631], ["C", 0.1667, 0.8333, 0.1631], ["C", 0.0, 0.0, 0.1631], ["C", 0.1667, 0.3333, 0.1631], ["C", 0.3333, 0.6667, 0.1631], ["C", 0.3333, 0.1667, 0.1631], ["C", 0.5, 0.5, 0.1631], ["C", 0.6667, 0.8333, 0.1631], ["C", 0.5, 1.0, 0.1631], ["C", 0.6667, 0.3333, 0.1631], ["C", 0.8333, 0.6667, 0.1631], ["C", 0.8333, 0.1667, 0.1631], ["Si", 1.0, 0.5, 0.2009], ["Si", 0.1667, 0.8333, 0.2009], ["Si", 0.0, 0.0, 0.2009], ["Si", 0.1667, 0.3333, 0.2009], ["Si", 0.3333, 0.6667, 0.2009], ["Si", 0.3333, 0.1667, 0.2009], ["Si", 0.5, 0.5, 0.2009], ["Si", 0.6667, 0.8333, 0.2009], ["Si", 0.5, 1.0, 0.2009], ["Si", 0.6667, 0.3333, 0.2009], ["Si", 0.8333, 0.6667, 0.2009], ["Si", 0.8333, 0.1667, 0.2009], ["C", 0.1667, 0.6667, 0.2135], ["C", 0.3333, 0.0, 0.2135], ["C", 0.1667, 0.1667, 0.2135], ["C", 0.3333, 0.5, 0.2135], ["C", 0.5, 0.8333, 0.2135], ["C", 0.5, 0.3333, 0.2135], ["C", 0.6667, 0.6667, 0.2135], ["C", 0.8333, 0.0, 0.2135], ["C", 0.6667, 0.1667, 0.2135], ["C", 0.8333, 0.5, 0.2135], ["C", 0.0, 0.8333, 0.2135], ["C", 0.0, 0.3333, 0.2135], ["H", 0.1667, 0.6667, 0.2348], ["H", 0.3333, 0.0, 0.2348], ["H", 0.1667, 0.1667, 0.2348], ["H", 0.3333, 0.5, 0.2348], ["H", 0.5, 0.8333, 0.2348], ["H", 0.5, 0.3333, 0.2348], ["H", 0.6667, 0.6667, 0.2348], ["H", 0.8333, 0.0, 0.2348], ["H", 0.6667, 0.1667, 0.2348], ["H", 0.8333, 0.5, 0.2348], ["H", 0.0, 0.8333, 0.2348], ["H", 0.0, 0.3333, 0.2348], ["O", 0.9919, 0.5011, 0.9677], ["Nb", 0.6241, 0.0715, 0.7775], ["Nb", 0.9244, 0.7915, 0.7693], ["O", 0.1703, 0.3393, 0.9676], ["O", 0.6446, 0.4391, 0.7974], ["O", 0.3841, 0.8979, 0.6348], ["Nb", 0.9735, 0.7268, 0.8444], ["O", 0.1489, 0.841, 0.58], ["O", 0.1531, 0.3484, 0.5797], ["O", 0.9527, 0.79, 0.6786], ["O", 0.0233, 0.3543, 0.9269], ["O", 0.9646, 0.6986, 0.6303], ["O", 0.6404, 0.8183, 0.9666], ["Nb", 0.7808, 0.3118, 0.6616], ["O", 0.2195, 0.9572, 0.9207], ["O", 0.1338, 0.6968, 0.854], ["O", 0.664, 0.3288, 0.5775], ["O", 0.6376, 0.0323, 0.8116], ["Nb", 0.3601, 0.9307, 0.9413], ["O", 0.0073, 0.0074, 0.9686], ["O", 0.866, 0.5881, 0.7673], ["Si", 0.7159, 0.4303, 0.7697], ["O", 0.4335, 0.0137, 0.7729], ["Nb", 0.3375, 0.4937, 0.8027], ["O", 0.7678, 0.3355, 0.9132], ["O", 0.5194, 0.5044, 0.5791], ["O", 0.7224, 0.6726, 0.6486], ["O", 0.6257, 0.6966, 0.919], ["O", 0.0819, 0.1157, 0.6892], ["Si", 0.1735, 0.3632, 0.9355], ["O", 0.8585, 0.8701, 0.6185], ["O", 0.5212, 0.7024, 0.6202], ["Nb", 0.5288, 0.0278, 0.8482], ["O", 0.9722, 0.864, 0.8611], ["O", 0.4167, 0.0632, 0.8696], ["O", 0.4377, 0.8203, 0.8552], ["O", 0.8203, 0.6814, 0.5812], ["O", 0.9533, 0.9227, 0.9211], ["O", 0.9075, 0.8386, 0.7347], ["Nb", 0.5927, 0.3983, 0.8346], ["O", 0.9998, 0.9999, 0.5797], ["O", 0.3062, 0.0361, 0.6915], ["Nb", 0.1655, 0.1837, 0.7727], ["O", 0.3528, 0.2398, 0.6615], ["O", 0.8203, 0.5056, 0.6697], ["O", 0.8432, 0.1622, 0.5775], ["O", 0.4711, 0.1726, 0.6216], ["O", 0.4334, 0.4367, 0.8268], ["O", 0.6997, 0.3389, 0.9668], ["Nb", 0.4777, 0.8528, 0.6074], ["O", 0.1395, 0.8535, 0.7614], ["O", 0.6714, 0.84, 0.5796], ["Si", 0.8616, 0.6604, 0.6571], ["Nb", 0.0402, 0.3888, 0.6074], ["O", 0.5685, 0.3574, 0.8735], ["O", 0.3402, 0.6742, 0.9695], ["O", 0.6377, 0.9195, 0.7589], ["O", 0.884, 0.2721, 0.6821], ["O", 0.3536, 0.7064, 0.5804], ["O", 0.5751, 0.154, 0.6665], ["O", 0.784, 0.5596, 0.8422], ["O", 0.4921, 0.5271, 0.9663], ["O", 0.4606, 0.6772, 0.786], ["Nb", 0.5956, 0.2232, 0.8941], ["O", 0.8545, 0.3365, 0.6272], ["O", 0.4054, 0.3834, 0.7137], ["O", 0.4901, 0.1201, 0.9225], ["Nb", 0.8476, 0.0362, 0.6052], ["Nb", 0.6664, 0.6655, 0.6114], ["O", 0.1818, 0.9857, 0.6309], ["O", 0.2776, 0.1273, 0.7948], ["Nb", 0.8603, 0.3422, 0.9465], ["Nb", 0.5118, 0.3163, 0.5977], ["O", 0.265, 0.5872, 0.8253], ["O", 0.7696, 0.9152, 0.6915], ["Nb", 0.134, 0.0504, 0.9384], ["O", 0.1886, 0.1626, 0.7379], ["O", 0.0002, 0.4935, 0.5794], ["Nb", 0.2818, 0.1983, 0.6955], ["O", 0.5586, 0.2134, 0.8282], ["O", 0.2989, 0.135, 0.9658], ["O", 0.5532, 0.6398, 0.7404], ["O", 0.1704, 0.518, 0.6271], ["O", 0.1525, 0.3379, 0.7924], ["O", 0.4979, 0.0054, 0.9693], ["O", 0.3785, 0.406, 0.7678], ["Si", 0.5983, 0.7515, 0.7656], ["O", 0.9985, 0.0101, 0.7787], ["O", 0.0366, 0.8094, 0.8082], ["Si", 0.4849, 0.4624, 0.7413], ["Nb", 0.2436, 0.9386, 0.7912], ["O", 0.9902, 0.1871, 0.6229], ["Nb", 0.0424, 0.8665, 0.6082], ["Si", 0.2838, 0.7315, 0.8398], ["O", 0.8329, 0.675, 0.966], ["Nb", 0.9289, 0.9244, 0.6992], ["O", 0.7247, 0.278, 0.7694], ["O", 0.6127, 0.4221, 0.7453], ["O", 0.6802, 0.1297, 0.8719], ["O", 0.5933, 0.4651, 0.6222], ["O", 0.5018, 0.9916, 0.5795], ["O", 0.3359, 0.1965, 0.5779], ["Nb", 0.3855, 0.0641, 0.6537], ["O", 0.1788, 0.2253, 0.922], ["O", 0.853, 0.6307, 0.908], ["O", 0.3169, 0.8646, 0.8183], ["O", 0.1956, 0.8393, 0.9671], ["Nb", 0.8129, 0.7303, 0.9298], ["O", 0.7383, 0.7575, 0.78], ["O", 0.8345, 0.1819, 0.9669], ["Nb", 0.4746, 0.6695, 0.9431], ["O", 0.6706, 0.9928, 0.621], ["O", 0.4166, 0.8135, 0.9253], ["O", 0.3147, 0.5085, 0.9254]]}, "structure_after_r2scan": {"lattice_angstrom": [[9.228, 5.328, 0.0], [-9.228, 5.328, 0.0], [0.0, 0.0, 50.136]], "sites_fractional": [["Si", 0.0003, 0.4996, 0.5472], ["Si", 0.1638, 0.8329, 0.5467], ["Si", 0.0014, 0.0007, 0.5465], ["Si", 0.165, 0.3362, 0.5477], ["Si", 0.3368, 0.6716, 0.5474], ["Si", 0.3321, 0.1708, 0.5457], ["Si", 0.5031, 0.5027, 0.5466], ["Si", 0.6673, 0.8346, 0.5464], ["Si", 0.5013, 0.999, 0.5464], ["Si", 0.6695, 0.3337, 0.5443], ["Si", 0.831, 0.6691, 0.5481], ["Si", 0.836, 0.167, 0.5452], ["C", 0.1677, 0.6679, 0.535], ["C", 0.3331, 0.0012, 0.5351], ["C", 0.1654, 0.169, 0.5343], ["C", 0.3347, 0.5022, 0.5354], ["C", 0.5017, 0.8346, 0.5335], ["C", 0.5015, 0.3352, 0.5333], ["C", 0.6672, 0.6685, 0.5341], ["C", 0.8346, 0.9995, 0.5338], ["C", 0.6675, 0.1658, 0.5337], ["C", 0.8352, 0.5039, 0.5348], ["C", 0.9986, 0.833, 0.5343], ["C", 0.0002, 0.335, 0.5335], ["Si", 0.1669, 0.6667, 0.4969], ["Si", 0.3331, 0.9999, 0.4967], ["Si", 0.1659, 0.1671, 0.4965], ["Si", 0.3335, 0.5005, 0.497], ["Si", 0.5002, 0.8332, 0.4963], ["Si", 0.5, 0.3339, 0.496], ["Si", 0.6669, 0.667, 0.4965], ["Si", 0.8336, 0.9995, 0.4963], ["Si", 0.6667, 0.166, 0.4961], ["Si", 0.8341, 0.5014, 0.4967], ["Si", 0.9992, 0.8328, 0.4966], ["Si", 0.0003, 0.3337, 0.4963], ["C", 0.1667, 0.5, 0.4839], ["C", 0.3333, 0.8333, 0.4839], ["C", 0.1667, 1.0, 0.4839], ["C", 0.3333, 0.3333, 0.4839], ["C", 0.5, 0.6667, 0.4839], ["C", 0.5, 0.1667, 0.4839], ["C", 0.6667, 0.5, 0.4839], ["C", 0.8333, 0.8333, 0.4839], ["C", 0.6667, 1.0, 0.4839], ["C", 0.8333, 0.3333, 0.4839], ["C", 0.0, 0.6667, 0.4839], ["C", 0.0, 0.1667, 0.4839], ["Si", 0.1667, 0.5, 0.4462], ["Si", 0.3333, 0.8333, 0.4462], ["Si", 0.1667, 1.0, 0.4462], ["Si", 0.3333, 0.3333, 0.4462], ["Si", 0.5, 0.6667, 0.4462], ["Si", 0.5, 0.1667, 0.4462], ["Si", 0.6667, 0.5, 0.4462], ["Si", 0.8333, 0.8333, 0.4462], ["Si", 0.6667, 1.0, 0.4462], ["Si", 0.8333, 0.3333, 0.4462], ["Si", 0.0, 0.6667, 0.4462], ["Si", 0.0, 0.1667, 0.4462], ["C", 0.1667, 0.6667, 0.4336], ["C", 0.3333, 0.0, 0.4336], ["C", 0.1667, 0.1667, 0.4336], ["C", 0.3333, 0.5, 0.4336], ["C", 0.5, 0.8333, 0.4336], ["C", 0.5, 0.3333, 0.4336], ["C", 0.6667, 0.6667, 0.4336], ["C", 0.8333, 0.0, 0.4336], ["C", 0.6667, 0.1667, 0.4336], ["C", 0.8333, 0.5, 0.4336], ["C", 0.0, 0.8333, 0.4336], ["C", 0.0, 0.3333, 0.4336], ["Si", 0.1667, 0.6667, 0.3959], ["Si", 0.3333, 0.0, 0.3959], ["Si", 0.1667, 0.1667, 0.3959], ["Si", 0.3333, 0.5, 0.3959], ["Si", 0.5, 0.8333, 0.3959], ["Si", 0.5, 0.3333, 0.3959], ["Si", 0.6667, 0.6667, 0.3959], ["Si", 0.8333, 0.0, 0.3959], ["Si", 0.6667, 0.1667, 0.3959], ["Si", 0.8333, 0.5, 0.3959], ["Si", 0.0, 0.8333, 0.3959], ["Si", 0.0, 0.3333, 0.3959], ["C", 1.0, 0.5, 0.3835], ["C", 0.1667, 0.8333, 0.3835], ["C", 0.0, 0.0, 0.3835], ["C", 0.1667, 0.3333, 0.3835], ["C", 0.3333, 0.6667, 0.3835], ["C", 0.3333, 0.1667, 0.3835], ["C", 0.5, 0.5, 0.3835], ["C", 0.6667, 0.8333, 0.3835], ["C", 0.5, 1.0, 0.3835], ["C", 0.6667, 0.3333, 0.3835], ["C", 0.8333, 0.6667, 0.3835], ["C", 0.8333, 0.1667, 0.3835], ["Si", 1.0, 0.5, 0.3457], ["Si", 0.1667, 0.8333, 0.3457], ["Si", 0.0, 0.0, 0.3457], ["Si", 0.1667, 0.3333, 0.3457], ["Si", 0.3333, 0.6667, 0.3457], ["Si", 0.3333, 0.1667, 0.3457], ["Si", 0.5, 0.5, 0.3457], ["Si", 0.6667, 0.8333, 0.3457], ["Si", 0.5, 1.0, 0.3457], ["Si", 0.6667, 0.3333, 0.3457], ["Si", 0.8333, 0.6667, 0.3457], ["Si", 0.8333, 0.1667, 0.3457], ["C", 0.1667, 0.6667, 0.3331], ["C", 0.3333, 0.0, 0.3331], ["C", 0.1667, 0.1667, 0.3331], ["C", 0.3333, 0.5, 0.3331], ["C", 0.5, 0.8333, 0.3331], ["C", 0.5, 0.3333, 0.3331], ["C", 0.6667, 0.6667, 0.3331], ["C", 0.8333, 0.0, 0.3331], ["C", 0.6667, 0.1667, 0.3331], ["C", 0.8333, 0.5, 0.3331], ["C", 0.0, 0.8333, 0.3331], ["C", 0.0, 0.3333, 0.3331], ["H", 0.1667, 0.6667, 0.3118], ["H", 0.3333, 0.0, 0.3118], ["H", 0.1667, 0.1667, 0.3118], ["H", 0.3333, 0.5, 0.3118], ["H", 0.5, 0.8333, 0.3118], ["H", 0.5, 0.3333, 0.3118], ["H", 0.6667, 0.6667, 0.3118], ["H", 0.8333, 0.0, 0.3118], ["H", 0.6667, 0.1667, 0.3118], ["H", 0.8333, 0.5, 0.3118], ["H", 0.0, 0.8333, 0.3118], ["H", 0.0, 0.3333, 0.3118], ["Si", 0.0001, 0.5035, 0.0007], ["Si", 0.1685, 0.8347, 0.0002], ["Si", 0.0011, 0.0016, 0.0006], ["Si", 0.1673, 0.3356, 0.0005], ["Si", 0.3329, 0.6714, 0.0003], ["Si", 0.3291, 0.1644, 0.9993], ["Si", 0.4982, 0.5037, 0.9996], ["Si", 0.6612, 0.8309, 0.9988], ["Si", 0.4995, 0.0016, 0.0019], ["Si", 0.6705, 0.3364, 0.9986], ["Si", 0.8327, 0.6689, 0.0008], ["Si", 0.8337, 0.1704, 0.9996], ["C", 0.1661, 0.6681, 0.0127], ["C", 0.3329, 0.0018, 0.0132], ["C", 0.1666, 0.1689, 0.0129], ["C", 0.3324, 0.5031, 0.0125], ["C", 0.5, 0.8353, 0.0132], ["C", 0.4999, 0.3341, 0.0101], ["C", 0.6659, 0.668, 0.0126], ["C", 0.8312, 0.0005, 0.0108], ["C", 0.6673, 0.1693, 0.0123], ["C", 0.8329, 0.5021, 0.0127], ["C", 0.0011, 0.8346, 0.0125], ["C", 0.0, 0.3354, 0.0124], ["Si", 0.1665, 0.6667, 0.0503], ["Si", 0.3329, 0.0002, 0.0504], ["Si", 0.1669, 0.167, 0.0502], ["Si", 0.3331, 0.5007, 0.0501], ["Si", 0.5001, 0.8333, 0.0504], ["Si", 0.5001, 0.3333, 0.0493], ["Si", 0.6662, 0.6669, 0.0501], ["Si", 0.8324, 0.9998, 0.0496], ["Si", 0.667, 0.1674, 0.0501], ["Si", 0.8329, 0.5, 0.0502], ["Si", 0.0005, 0.8334, 0.0502], ["Si", 0.9999, 0.3335, 0.0501], ["C", 0.1667, 0.5, 0.0627], ["C", 0.3333, 0.8333, 0.0627], ["C", 0.1667, 1.0, 0.0627], ["C", 0.3333, 0.3333, 0.0627], ["C", 0.5, 0.6667, 0.0627], ["C", 0.5, 0.1667, 0.0627], ["C", 0.6667, 0.5, 0.0627], ["C", 0.8333, 0.8333, 0.0627], ["C", 0.6667, 1.0, 0.0627], ["C", 0.8333, 0.3333, 0.0627], ["C", 0.0, 0.6667, 0.0627], ["C", 0.0, 0.1667, 0.0627], ["Si", 0.1667, 0.5, 0.1004], ["Si", 0.3333, 0.8333, 0.1004], ["Si", 0.1667, 1.0, 0.1004], ["Si", 0.3333, 0.3333, 0.1004], ["Si", 0.5, 0.6667, 0.1004], ["Si", 0.5, 0.1667, 0.1004], ["Si", 0.6667, 0.5, 0.1004], ["Si", 0.8333, 0.8333, 0.1004], ["Si", 0.6667, 1.0, 0.1004], ["Si", 0.8333, 0.3333, 0.1004], ["Si", 0.0, 0.6667, 0.1004], ["Si", 0.0, 0.1667, 0.1004], ["C", 0.1667, 0.6667, 0.113], ["C", 0.3333, 0.0, 0.113], ["C", 0.1667, 0.1667, 0.113], ["C", 0.3333, 0.5, 0.113], ["C", 0.5, 0.8333, 0.113], ["C", 0.5, 0.3333, 0.113], ["C", 0.6667, 0.6667, 0.113], ["C", 0.8333, 0.0, 0.113], ["C", 0.6667, 0.1667, 0.113], ["C", 0.8333, 0.5, 0.113], ["C", 0.0, 0.8333, 0.113], ["C", 0.0, 0.3333, 0.113], ["Si", 0.1667, 0.6667, 0.1507], ["Si", 0.3333, 0.0, 0.1507], ["Si", 0.1667, 0.1667, 0.1507], ["Si", 0.3333, 0.5, 0.1507], ["Si", 0.5, 0.8333, 0.1507], ["Si", 0.5, 0.3333, 0.1507], ["Si", 0.6667, 0.6667, 0.1507], ["Si", 0.8333, 0.0, 0.1507], ["Si", 0.6667, 0.1667, 0.1507], ["Si", 0.8333, 0.5, 0.1507], ["Si", 0.0, 0.8333, 0.1507], ["Si", 0.0, 0.3333, 0.1507], ["C", 1.0, 0.5, 0.1631], ["C", 0.1667, 0.8333, 0.1631], ["C", 0.0, 0.0, 0.1631], ["C", 0.1667, 0.3333, 0.1631], ["C", 0.3333, 0.6667, 0.1631], ["C", 0.3333, 0.1667, 0.1631], ["C", 0.5, 0.5, 0.1631], ["C", 0.6667, 0.8333, 0.1631], ["C", 0.5, 1.0, 0.1631], ["C", 0.6667, 0.3333, 0.1631], ["C", 0.8333, 0.6667, 0.1631], ["C", 0.8333, 0.1667, 0.1631], ["Si", 1.0, 0.5, 0.2009], ["Si", 0.1667, 0.8333, 0.2009], ["Si", 0.0, 0.0, 0.2009], ["Si", 0.1667, 0.3333, 0.2009], ["Si", 0.3333, 0.6667, 0.2009], ["Si", 0.3333, 0.1667, 0.2009], ["Si", 0.5, 0.5, 0.2009], ["Si", 0.6667, 0.8333, 0.2009], ["Si", 0.5, 1.0, 0.2009], ["Si", 0.6667, 0.3333, 0.2009], ["Si", 0.8333, 0.6667, 0.2009], ["Si", 0.8333, 0.1667, 0.2009], ["C", 0.1667, 0.6667, 0.2135], ["C", 0.3333, 0.0, 0.2135], ["C", 0.1667, 0.1667, 0.2135], ["C", 0.3333, 0.5, 0.2135], ["C", 0.5, 0.8333, 0.2135], ["C", 0.5, 0.3333, 0.2135], ["C", 0.6667, 0.6667, 0.2135], ["C", 0.8333, 0.0, 0.2135], ["C", 0.6667, 0.1667, 0.2135], ["C", 0.8333, 0.5, 0.2135], ["C", 0.0, 0.8333, 0.2135], ["C", 0.0, 0.3333, 0.2135], ["H", 0.1667, 0.6667, 0.2348], ["H", 0.3333, 0.0, 0.2348], ["H", 0.1667, 0.1667, 0.2348], ["H", 0.3333, 0.5, 0.2348], ["H", 0.5, 0.8333, 0.2348], ["H", 0.5, 0.3333, 0.2348], ["H", 0.6667, 0.6667, 0.2348], ["H", 0.8333, 0.0, 0.2348], ["H", 0.6667, 0.1667, 0.2348], ["H", 0.8333, 0.5, 0.2348], ["H", 0.0, 0.8333, 0.2348], ["H", 0.0, 0.3333, 0.2348], ["O", 0.9948, 0.5028, 0.9677], ["Nb", 0.6347, 0.0114, 0.775], ["Nb", 0.9282, 0.7251, 0.7676], ["O", 0.1698, 0.3348, 0.9682], ["O", 0.6429, 0.3703, 0.7945], ["O", 0.3839, 0.8807, 0.6333], ["Nb", 0.9725, 0.6598, 0.8401], ["O", 0.1463, 0.8316, 0.5796], ["O", 0.1549, 0.3444, 0.5798], ["O", 0.9536, 0.7826, 0.6792], ["O", 0.0283, 0.3533, 0.9274], ["O", 0.9596, 0.6913, 0.6303], ["O", 0.6358, 0.8098, 0.9665], ["Nb", 0.7748, 0.305, 0.6607], ["O", 0.2501, 0.9505, 0.9228], ["O", 0.1336, 0.6348, 0.8506], ["O", 0.6661, 0.3268, 0.5772], ["O", 0.6426, 0.9754, 0.8093], ["Nb", 0.3572, 0.8832, 0.9433], ["O", 0.0117, 0.0018, 0.9682], ["O", 0.8663, 0.5217, 0.7644], ["Si", 0.7156, 0.3642, 0.767], ["O", 0.4427, 0.9488, 0.7694], ["Nb", 0.3377, 0.4287, 0.8002], ["O", 0.7709, 0.2969, 0.9095], ["O", 0.5226, 0.5005, 0.5794], ["O", 0.7205, 0.6685, 0.649], ["O", 0.6386, 0.6705, 0.9201], ["O", 0.0771, 0.102, 0.6844], ["Si", 0.172, 0.3482, 0.9361], ["O", 0.8563, 0.8634, 0.6186], ["O", 0.5219, 0.6918, 0.6197], ["Nb", 0.5289, 0.9642, 0.8466], ["O", 0.9604, 0.7836, 0.8595], ["O", 0.4174, 0.0001, 0.8675], ["O", 0.4353, 0.7552, 0.853], ["O", 0.8237, 0.6799, 0.5812], ["O", 0.9761, 0.8828, 0.9222], ["O", 0.9193, 0.7864, 0.7347], ["Nb", 0.5899, 0.33, 0.8322], ["O", 0.9987, 0.9942, 0.5796], ["O", 0.2955, 0.0186, 0.6866], ["Nb", 0.1563, 0.1195, 0.7699], ["O", 0.3548, 0.2327, 0.6563], ["O", 0.8153, 0.4983, 0.6697], ["O", 0.8435, 0.1596, 0.5777], ["O", 0.4782, 0.1594, 0.6191], ["O", 0.431, 0.3713, 0.8241], ["O", 0.7013, 0.3419, 0.9661], ["Nb", 0.4847, 0.844, 0.6052], ["O", 0.1457, 0.7913, 0.7585], ["O", 0.6681, 0.8371, 0.5795], ["Si", 0.8589, 0.6547, 0.6574], ["Nb", 0.0417, 0.3849, 0.6067], ["O", 0.5677, 0.2951, 0.8697], ["O", 0.3392, 0.6909, 0.9675], ["O", 0.6528, 0.8582, 0.7587], ["O", 0.8742, 0.2669, 0.6825], ["O", 0.3548, 0.6982, 0.5799], ["O", 0.5705, 0.1426, 0.6654], ["O", 0.7881, 0.4902, 0.8384], ["O", 0.4905, 0.5205, 0.9674], ["O", 0.4702, 0.616, 0.7855], ["Nb", 0.6059, 0.1659, 0.8921], ["O", 0.8556, 0.3289, 0.6272], ["O", 0.4021, 0.3399, 0.7126], ["O", 0.5098, 0.0667, 0.9204], ["Nb", 0.85, 0.0332, 0.6049], ["Nb", 0.6693, 0.6585, 0.6113], ["O", 0.1822, 0.9745, 0.6291], ["O", 0.2811, 0.0654, 0.7896], ["Nb", 0.8631, 0.3502, 0.9452], ["Nb", 0.5147, 0.3127, 0.5971], ["O", 0.2645, 0.5247, 0.8221], ["O", 0.7887, 0.9034, 0.7002], ["Nb", 0.1498, 0.0341, 0.9408], ["O", 0.1507, 0.0997, 0.7338], ["O", 0.0017, 0.4922, 0.5795], ["Nb", 0.2773, 0.183, 0.6887], ["O", 0.5498, 0.1438, 0.8255], ["O", 0.3047, 0.1417, 0.9668], ["O", 0.5671, 0.5829, 0.7401], ["O", 0.1697, 0.5115, 0.6272], ["O", 0.1502, 0.2712, 0.7907], ["O", 0.4918, 0.9977, 0.969], ["O", 0.3785, 0.3457, 0.7658], ["Si", 0.6098, 0.6907, 0.7656], ["O", 0.9979, 0.9498, 0.7782], ["O", 0.0433, 0.7535, 0.8049], ["Si", 0.4892, 0.4055, 0.7399], ["Nb", 0.2553, 0.8803, 0.7871], ["O", 0.9929, 0.1815, 0.6228], ["Nb", 0.0374, 0.8558, 0.607], ["Si", 0.2844, 0.6693, 0.8367], ["O", 0.8322, 0.6729, 0.9682], ["Nb", 0.9543, 0.9192, 0.7028], ["O", 0.7322, 0.217, 0.7666], ["O", 0.609, 0.3539, 0.7428], ["O", 0.6838, 0.0671, 0.8696], ["O", 0.6025, 0.4587, 0.6224], ["O", 0.5048, 0.9863, 0.5792], ["O", 0.3373, 0.1944, 0.5781], ["Nb", 0.3869, 0.0451, 0.6496], ["O", 0.1679, 0.2012, 0.9241], ["O", 0.8625, 0.5722, 0.9173], ["O", 0.3204, 0.8045, 0.8155], ["O", 0.1839, 0.8398, 0.9675], ["Nb", 0.8254, 0.7001, 0.9314], ["O", 0.7463, 0.6928, 0.7808], ["O", 0.8385, 0.1926, 0.9665], ["Nb", 0.4869, 0.6571, 0.9421], ["O", 0.6725, 0.9854, 0.6212], ["O", 0.4313, 0.7879, 0.9229], ["O", 0.3194, 0.4905, 0.9266]]}, "definitions": "The barrier for holes is the channel's valence edge less the insulator's, and that for electrons is the insulator's conduction edge less the channel's. By our own rule, the glass's valence edge passes over one filled level for every 20 anions, which in oxides usually puts it 0.2 to 0.7 eV under the highest, and with nitrogen can put it further. Its conduction edge passes over up to as many empty levels that are spread over fewer than ten atoms.", "run_times": ["r²SCAN and HSE06 on the channel's crystal (8 atoms): 8 s on 16 vCPUs (Intel Xeon).", "melt, quench and vibrations of the glass with PET-MAD, 6 runs (102 atoms): 1,927 to 2,257 s each on 4 vCPUs (AMD EPYC).", "r²SCAN relaxation of the glass in the DFT code, 6 runs (102 atoms): 293 to 1,144 s each on 16 vCPUs (AMD EPYC, Intel Xeon).", "levels of the glass in the DFT code, once with HSE06 and twice with dielectric-dependent PBE0, 6 runs (102 atoms): 356 to 1,213 s each on 16 vCPUs (AMD EPYC, Intel Xeon).", "melt and quench of the insulator on the channel with PET-MAD, 10 runs (282 atoms): 1,408 to 6,523 s each on 16 vCPUs (AMD EPYC).", "r²SCAN relaxation of the stack in the DFT code, 10 runs (378 atoms): 264 to 439 s each on 16 vCPUs (AMD EPYC, Intel Xeon)."]}